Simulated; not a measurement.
{"formula": "CaTiSb3", "space_group": "Pbcm", "property": "Mössbauer parameters", "of": {"nucleus": "121Sb"}, "method": {"name": "r²SCAN+rVV10", "program": "dft", "known_error": "In our tests its isomer shifts missed 16 measured ones by 0.5 mm/s on average, and its quadrupole couplings missed 83 measured ones of various elements, three of them Sb's, by 10% in the median."}, "notes": ["The parameters are for atoms at rest. Velocities are for the γ ray of 37.13 keV. The coupling is eQVzz, for the ground level's tabulated quadrupole moment Q of −543 mb (Stone, IAEA, INDC(NDS)-0833, 2021). A site's number counts its element's sites in the structure's order.", "The hyperfine field rests on the calculated magnetic order, leaves out its orbital and dipolar parts, and isn't given as a value. At Sb in Pd₂MnSb it was 15% too large (Phys. Rev. C 13, OSTI 7362589).", "The isomer shift is against InSb, from the density at the nucleus by a straight line that is fitted to the measured shifts of 16 sites. In our tests that line put InSb itself at +0.47 mm/s, and not at zero. How well it ranks similar crystals hasn't been tested.", "Spin–orbit coupling is left out, which can move the gradients at and beside Sb. In our tests it moved some heavy elements' by next to nothing, and Bi's in Bi₂Se₃ by over half.", "The gradients are those of the magnetic state, whose order, uneven filling of the orbitals or slight distortion can give a site a gradient or an asymmetry that the structure's symmetry forbids."], "caution": "The crystal's structure or ground state is in some doubt; see the notes after the results.", "structure": {"cell": {"a": 13.475, "b": 6.15, "c": 6.207}, "sites": [["Ca", "4d", 0.1854, 0.0097, 0.25], ["Ti", "4c", 0.5895, 0.25, 0], ["Sb", "4c", 0.9966, 0.25, 0], ["Sb", "4d", 0.2815, 0.4991, 0.25], ["Sb", "4d", 0.427, 0.1204, 0.25]], "relaxed_in": "r²SCAN+rVV10", "starting_structure": "a calculated one from the Alexandria database"}, "values": {"sites": {"Sb1": {"isomer_shift_mm_per_s": -1.37, "quadrupole_coupling_mm_per_s": 18.69, "Vzz_1e21_V_per_m2": -42.6, "asymmetry": 0.04, "Vzz_axis": "along a", "contact_hyperfine_field_T": null}, "Sb2": {"isomer_shift_mm_per_s": 0.21, "quadrupole_coupling_mm_per_s": -13.18, "Vzz_1e21_V_per_m2": 30.1, "asymmetry": 0.32, "Vzz_axis": "towards a neighbouring Sb", "contact_hyperfine_field_T": null}, "Sb3": {"isomer_shift_mm_per_s": 0.06, "quadrupole_coupling_mm_per_s": -8.1, "Vzz_1e21_V_per_m2": 18.5, "asymmetry": 0.47, "Vzz_axis": "towards a neighbouring Sb", "contact_hyperfine_field_T": null}}, "mean_isomer_shift_mm_per_s": -0.37}, "ground_state": {"method": "r²SCAN+rVV10", "program": "dft", "energy_above_hull_meV_per_atom": 34, "magnetic_order": "ferromagnetic", "kind_of_order_is_decided_in_this_method": false}, "notes_on_the_results": {"notes": ["At Sb1 the calculation gives a contact hyperfine field of −0.5 T, counted as positive along the crystal's net spin moment.", "At Sb2 the calculation gives a contact hyperfine field of +1.7 T, counted as positive along the crystal's net spin moment.", "At Sb3 the calculation gives a contact hyperfine field of +5.8 T, counted as positive along the crystal's net spin moment.", "By Löwdin's projections, Sb1's valence shell holds 1.70 s and 3.48 p electrons, of which the p orbital along the axis of Vzz holds 1.49 electrons, and the two across it 1.00 each on average; Sb2's valence shell holds 1.65 s and 3.79 p electrons, of which the p orbital along the axis of Vzz holds 1.07 electrons, and the two across it 1.36 each on average; Sb3's valence shell holds 1.65 s and 3.57 p electrons, of which the p orbital along the axis of Vzz holds 1.06 electrons, and the two across it 1.25 each on average. These counts move charge from anions to cations, so they compare only between sites with like neighbours, and to about 0.03 electron. In our tests such counts followed large changes of a gradient, but not always those of about 10%. In a few test crystals an s electron was worth about −19 mm/s of shift, and a p electron +1.", "The remaining notes are on the crystal's structure and ground state.", "The magnetic order is undecided, since the lowest states are too close to rank with confidence. DFT often gives a metal weak moments that the real one lacks, so this one's may not be real."]}, "run_times": {"this_property": ["r²SCAN+rVV10 single point with electric field gradients, 2 runs (20 atoms, spin-polarised): 1.7 min (180 k-points) and 5.5 min (360 k-points) on 16 vCPUs (Intel Xeon).", "r²SCAN+rVV10 single point (20 atoms, 196 k-points, spin-polarised): 3.0 min on 16 vCPUs (Intel Xeon).", "Together these used 2.7 vCPU-hours."]}}